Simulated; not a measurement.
{"formula": "Ni2MnGa", "space_group": "Fm-3m", "property": "relaxed structure and ground state", "method": {"name": "PBEsol", "program": "dft", "in_general": "The crystal is relaxed with density functional theory in a plane-wave PAW code, using PBEsol, a GGA functional, with spin. DFT starts from a learned potential's guess (PET-MAD or PET-OMat) where that lies near the starting structure, and from the starting structure too where the guess goes far. A few collinear magnetic orders are tried wherever a moment survives, and the relaxation keeps the starting symmetry unless such an order lowers it. All this is at 0 K, for perfectly ordered crystals, without zero-point energy, spin–orbit coupling, a Hubbard U or long-range dispersion forces."}, "values": {"volume_Å3_per_atom": 11.64, "density_g_per_cm3": 8.63, "formation_energy_eV_per_atom": -0.257, "band_gap_eV": 0.0, "magnetic_order": "ferromagnetic", "net_spin_moment_μB_per_formula_unit": 3.98, "largest_atomic_spin_moment_μB": 3.19}, "structure": {"cell": {"a": 5.711}, "sites": [["Ni", "8c", 0.25, 0.25, 0.25], ["Mn", "4a", 0, 0, 0], ["Ga", "4b", 0.5, 0.5, 0.5]], "relaxed_in": "PBEsol", "starting_structure": "a calculated one from the Materials Project", "before_relaxation": {"space_group": "Fm-3m", "cell": {"a": 5.768}, "sites": [["Ni", "8c", 0.25, 0.25, 0.25], ["Mn", "4a", 0, 0, 0], ["Ga", "4b", 0.5, 0.5, 0.5]]}}, "notes_on_the_results": {"notes": ["Relaxed Ni₂MnGa: space group Fm-3m, 4 atoms in the primitive cell, 11.64 Å³ per atom, 8.63 g/cm³", "Neighbours: Ni has 4 Mn at 2.47 Å, 4 Ga at 2.47 Å and 6 Ni at 2.86 Å. Mn has 8 Ni at 2.47 Å and 6 Ga at 2.86 Å. Ga has 8 Ni at 2.47 Å and 6 Mn at 2.86 Å.", "Formation energy: −0.257 eV per atom, from ferromagnetic fcc Ni (space group Fm-3m), α-Mn (space group I-43m, taken as ferrimagnetic, unlike the real metal) and α-Ga (space group Cmce).", "Magnetism: ferromagnetic, with a net moment of 3.98 μB per formula unit (μ₀M = 0.996 T). The moments within atomic spheres, whose radii are about 0.4 of each atom's shortest bond and so grow with it, are Ni 0.37, Mn 3.19, Ga −0.03 μB.", "This is the lowest state found from six collinear starts. On the structure relaxed from parallel spins, rougher runs with fewer k-points give the states these energies in meV per Mn, by the share of Mn–Mn pairs that are opposed: parallel, 0; 1/4 at 4.04 Å and half at 5.71 Å, +50; 2/3 at 4.04 Å and 1/3 at 5.71 Å, +66; half at 4.04 Å and all at 5.71 Å, +67. With each relaxed and with the full k-points, the best other state of short period lies 70 meV per Mn higher. An order that turns over less often, as with two layers up and two down, or unevenly, as with one spin in four, lies closer to parallel spins, at +50 meV per Mn in the rougher runs, but isn't counted as the best other state. At least one more order whose period is longer than the shortest in its direction lies closer too, and isn't counted either. The list leaves out further states, from +79 up.", "Band gap (PBEsol): none, so it is a metal. The density of states at the Fermi level, averaged over about 0.1 eV, is 0.64 per eV per atom. Its spin polarisation is 28%, in favour of the minority spin."]}, "run_times": {"this_calculation": ["PBEsol single point, 10 runs (spin-polarised): from 5 s (4 atoms, 6×6×6 k-mesh) to 61 s (16 atoms, 256 k-points, light settings) on 4 vCPUs, summing to 3.1 min.", "PBEsol relaxation, 2 runs (4 atoms, spin-polarised): 27 s (9×9×9 k-mesh, 5 steps) and 46 s (17×17×17 k-mesh, 4 steps) on 4 vCPUs.", "PBEsol relaxation (8 atoms, 864 k-points, spin-polarised, 4 steps): 29 s on 16 vCPUs (Intel Xeon).", "PBEsol single point with band energies (4 atoms, 17×17×17 k-mesh, bands at 145 k-points, spin-polarised): 42 s on 4 vCPUs (Intel Xeon).", "Together these used 28 vCPU-minutes."]}}